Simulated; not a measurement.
{"formula": "BiInNbO6", "space_group": "P4_2nm", "property": "phonon spectrum", "method": {"name": "harmonic phonons by finite displacements in r²SCAN", "program": "Our DFT code for the forces and phonopy 4.13 for the interpolation, with our own scripts for the force constants and sums", "known_error": "In our tests of r²SCAN, 11 of 136 crystals with a measured structure had an imaginary mode, and in 7 crystals whose lowest mode was at 20i to 73i cm⁻¹, VASP's lay within 9 cm⁻¹ of it."}, "notes": ["The force constants are from frozen waves at 6 distinct wavevectors, on a superlattice that is at least 9 Å across.", "The electrons are smeared by 0.15 eV, which weakens any anomaly that comes from the Fermi surface.", "The zone's boundary is listed only where a wave doubles the cell.", "In a metal an imaginary mode can depend on the functional: in our test on a compound without moments, one of about 70i cm⁻¹ in r²SCAN was a real 75 in PBEsol.", "The k-points can move a metal's low modes far: in our tests a denser mesh raised one by half in one metal, and made a large imaginary one real in another.", "The dispersion's lines are in the reciprocal axes of the conventional cell, and run from Γ up to the wave that doubles the primitive cell. A point with * is interpolated, which is least sure for the lowest branches, and can make a real mode imaginary. On a superlattice under 10 Å across, a low mode with * can be off by half or more, as one was in our test of HfVGe. A mode with * that lies below the lowest calculated one may be the interpolation's own error.", "A negative frequency is an imaginary one.", "The vibrations are calculated without spin–orbit coupling, which can shift them with such heavy atoms."], "caution": "Some of these results are doubtful; see the notes after them.", "structure": {"cell": {"a": 4.883, "c": 10.002}, "sites": [["Bi", "2a", 0, 0, 0], ["In", "2a", 0, 0, 0.3271], ["Nb", "2a", 0, 0, 0.6675], ["O", "4c", 0.1819, 0.1819, 0.5028], ["O", "4c", 0.192, 0.192, 0.8079], ["O", "4c", 0.2094, 0.2094, 0.1639]], "relaxed_in": "r²SCAN", "starting_structure": "a calculated one from the Alexandria database"}, "values": {"has_imaginary_modes": true, "most_imaginary_frequency_cm-1": -445, "most_imaginary_at": "X", "highest_frequency_cm-1": 767, "optical_frequencies_at_gamma_cm-1": [-192, 61, 61, 84, 84, 115, 115, 144, 144, 166, 170, 170, 180, 200, 213, 219, 219, 228, 228, 229, 229, 242, 248, 253, 253, 278, 293, 306, 306, 341, 349, 349, 361, 406, 406, 424, 450, 450, 457, 462, 462, 469, 514, 537, 548, 586, 588, 594, 594, 751, 767], "frequencies_at_zone_boundary_cm-1": {"X": [-445, -445, 74, 74, 86, 86, 103, 103, 125, 125, 136, 136, 144, 144, 171, 171, 192, 192, 206, 206, 218, 218, 226, 226, 244, 244, 250, 250, 283, 283, 311, 311, 332, 332, 360, 360, 388, 388, 440, 440, 448, 448, 460, 460, 484, 484, 506, 506, 571, 571, 650, 650, 753, 753], "R": [-444, -444, 79, 79, 86, 86, 110, 110, 124, 124, 135, 135, 157, 157, 167, 167, 188, 188, 200, 200, 218, 218, 219, 219, 246, 246, 256, 256, 278, 278, 313, 313, 322, 322, 361, 361, 389, 389, 438, 438, 452, 452, 459, 459, 486, 486, 505, 505, 571, 571, 651, 651, 753, 753], "A": [-69, 46, 46, 58, 58, 80, 80, 116, 148, 148, 148, 148, 162, 162, 162, 182, 182, 188, 210, 210, 210, 216, 220, 220, 248, 279, 282, 283, 293, 293, 306, 306, 338, 338, 345, 345, 378, 386, 410, 413, 413, 425, 452, 452, 470, 470, 525, 528, 601, 601, 636, 651, 745, 756], "Z": [-25, -25, 44, 44, 48, 48, 84, 84, 131, 131, 135, 135, 141, 141, 166, 166, 188, 188, 219, 219, 232, 232, 237, 237, 244, 244, 250, 250, 269, 269, 310, 310, 346, 346, 353, 353, 407, 407, 434, 434, 448, 448, 463, 463, 504, 504, 542, 542, 587, 587, 594, 594, 760, 760], "M": [45, 45, 60, 60, 77, 77, 78, 78, 138, 138, 143, 143, 161, 161, 182, 182, 207, 207, 214, 214, 219, 219, 228, 228, 258, 258, 269, 269, 281, 281, 303, 303, 338, 338, 359, 359, 380, 380, 414, 414, 415, 415, 444, 444, 476, 476, 526, 526, 601, 601, 644, 644, 751, 751]}, "dispersion_cm-1": {"(ζ, 0, 0)": {"ζ = 0": [-192, 0, 0, 0, 61, 61, 84, 84, 115, 115, 144, 144, 166, 170, 170, 180, 200, 213, 219, 219, 228, 228, 229, 229, 242, 248, 253, 253, 278, 293, 306, 306, 341, 349, 349, 361, 406, 406, 424, 450, 450, 457, 462, 462, 469, 514, 537, 548, 586, 588, 594, 594, 751, 767], "ζ = 1/4*": [-362, -260, 44, 62, 73, 79, 83, 86, 99, 113, 133, 136, 138, 153, 166, 179, 191, 192, 203, 213, 223, 224, 230, 237, 243, 248, 253, 259, 262, 292, 292, 302, 329, 340, 355, 366, 399, 402, 431, 432, 448, 449, 465, 471, 492, 502, 520, 531, 574, 577, 622, 625, 754, 764], "ζ = 11/24*": [-448, -435, 72, 75, 83, 88, 103, 104, 123, 127, 130, 139, 144, 145, 163, 176, 192, 193, 204, 208, 215, 221, 227, 227, 244, 245, 250, 251, 279, 286, 305, 316, 326, 338, 357, 363, 388, 389, 438, 442, 448, 448, 461, 461, 482, 488, 506, 507, 571, 572, 649, 650, 753, 755], "ζ = 1/2": [-445, -445, 74, 74, 86, 86, 103, 103, 125, 125, 136, 136, 144, 144, 171, 171, 192, 192, 206, 206, 218, 218, 226, 226, 244, 244, 250, 250, 283, 283, 311, 311, 332, 332, 360, 360, 388, 388, 440, 440, 448, 448, 460, 460, 484, 484, 506, 506, 571, 571, 650, 650, 753, 753]}, "(ζ, ζ, 0)": {"ζ = 0": [-192, 0, 0, 0, 61, 61, 84, 84, 115, 115, 144, 144, 166, 170, 170, 180, 200, 213, 219, 219, 228, 228, 229, 229, 242, 248, 253, 253, 278, 293, 306, 306, 341, 349, 349, 361, 406, 406, 424, 450, 450, 457, 462, 462, 469, 514, 537, 548, 586, 588, 594, 594, 751, 767], "ζ = 1/4*": [-380, -177, -44, 52, 61, 79, 86, 92, 103, 127, 134, 140, 147, 150, 165, 183, 196, 199, 205, 208, 210, 224, 231, 233, 239, 249, 251, 260, 262, 291, 295, 310, 327, 329, 339, 355, 379, 410, 423, 430, 452, 454, 460, 462, 478, 499, 515, 526, 583, 598, 602, 652, 752, 761], "ζ = 1/2": [45, 45, 60, 60, 77, 77, 78, 78, 138, 138, 143, 143, 161, 161, 182, 182, 207, 207, 214, 214, 219, 219, 228, 228, 258, 258, 269, 269, 281, 281, 303, 303, 338, 338, 359, 359, 380, 380, 414, 414, 415, 415, 444, 444, 476, 476, 526, 526, 601, 601, 644, 644, 751, 751]}, "(0, 0, ζ)": {"ζ = 0": [-192, 0, 0, 0, 61, 61, 84, 84, 115, 115, 144, 144, 166, 170, 170, 180, 200, 213, 219, 219, 228, 228, 229, 229, 242, 248, 253, 253, 278, 293, 306, 306, 341, 349, 349, 361, 406, 406, 424, 450, 450, 457, 462, 462, 469, 514, 537, 548, 586, 588, 594, 594, 751, 767], "ζ = 1/4*": [-157, 25, 25, 51, 58, 58, 84, 84, 120, 127, 143, 143, 154, 162, 168, 168, 184, 220, 220, 227, 228, 229, 229, 232, 232, 250, 250, 257, 269, 282, 308, 308, 345, 347, 347, 359, 406, 406, 427, 444, 449, 449, 462, 462, 487, 512, 538, 546, 585, 588, 594, 594, 754, 765], "ζ = 1/2": [-25, -25, 44, 44, 48, 48, 84, 84, 131, 131, 135, 135, 141, 141, 166, 166, 188, 188, 219, 219, 232, 232, 237, 237, 244, 244, 250, 250, 269, 269, 310, 310, 346, 346, 353, 353, 407, 407, 434, 434, 448, 448, 463, 463, 504, 504, 542, 542, 587, 587, 594, 594, 760, 760]}}, "density_of_states": {"bin_width_cm-1": 40, "percent_of_modes": [0, 6, 8, 9, 7, 12, 8, 6, 7, 3, 6, 8, 5, 1, 4, 2, 2, 0, 3, 1], "percent_imaginary": 3.8}, "mean_frequency_cm-1": null, "zero_point_energy_meV_per_atom": null, "vibrational_entropy_J_per_K_mol_atoms": null, "isochoric_heat_capacity_J_per_K_mol_atoms": null}, "ground_state": {"method": "r²SCAN", "program": "our DFT code", "energy_above_hull_meV_per_atom": 101, "magnetic_order": "none"}, "notes_on_the_results": {"notes": ["The imaginary modes weren't calculated again with more k-points, although too few can make one where the bands are steep.", "There are imaginary modes at 5 of the 6 wavevectors that were calculated. The lowest calculated mode is 445i cm⁻¹ at X. It has 92% of its kinetic energy on O. O moves furthest. So the crystal, as calculated, would distort at 0 K.", "The sums over the modes don't count as values, since they need every mode to be real. With every imaginary mode, which is 3.8% of all, taken as a real one of the same size, the sums over the zone give a mean frequency of 312 cm⁻¹, a zero-point energy of 58.0 meV per atom, and at 298 K an entropy of 22.3 and a heat capacity of 20.2 J/(K·mol of atoms). The lowest gap in the spectrum runs from 548 to 570 cm⁻¹.", "It's calculated as a metal, without LO–TO splitting, so if the real crystal has a gap, the top of each band of modes may be too low.", "The remaining notes are on the crystal's structure and ground state.", "By the formula's charges, its Bi has a partly filled s shell, so in the real crystal those ions may split into two valences and open a gap. In our tests BaBiO₃, SrBiO₃ and BiO₂ were metals with one Bi site, but had gaps in lower forms with two."]}, "run_times": {"this_property": ["Our DFT code, r²SCAN single point (18 atoms, 256 k-points): 36 s on 4 vCPUs (AMD EPYC).", "Our DFT code, r²SCAN single point, 73 runs: from 20 s (18 atoms, 256 k-points) to 3.1 min (36 atoms, 128 k-points) on 16 vCPUs, summing to 64 min.", "phonopy, phonon spectrum and thermal properties from given force constants (18 atoms): 2 s on 4 vCPUs (AMD EPYC).", "phonopy, phonon density of states from given force constants (18 atoms): 2 s on 4 vCPUs (AMD EPYC).", "phonopy, phonon dispersion from given force constants (18 atoms): 2 s on 4 vCPUs (AMD EPYC).", "Together these used 17 vCPU-hours."]}}